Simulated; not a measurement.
{"series": "Loss of SMe from MMe3(SMe) as a radical, in the gas", "what_changes": "the central atom, M", "about": "These values are gathered from the members' own records, and the series may have further members that aren't given here. A pair of members is compared in the methods that have both. The methods disagree on it if two put it in opposite orders, each by more than any stated margin, and it's otherwise too close to tell if one is within that margin. Signs are counted likewise. A percentage is null where the mean size is within the margin. Agreement between methods doesn't show that they're right.", "quantities": [{"quantity": "the reaction's enthalpy at 298 K, in kJ/mol", "methods_and_checks": ["Single points, in Gaussian bases, on PBE0-D3(BJ) structures, with shared vibrational and spin–orbit terms. CCSD(T) is in a triple-zeta basis, with MP2's correction to quadruple zeta. A member may never have been made. The check that follows covers only the members that are marked as within it. On 36 measured main-group bond enthalpies (nearly all to H, halogens or alkyls, and none of them to Ga or In), ωB97M-V is off by a mean of 10 kJ/mol (3.1%), and passes the marks that were set beforehand."], "members": [{"member": "SiMe3(SMe)", "ωB97M-V": 380.8, "PBE0-D3(BJ)": 362.3, "r²SCAN-D4": 354.3, "ωB97M(2)": 378.7, "CCSD(T)": 372.7}, {"member": "GeMe3(SMe)", "ωB97M-V": 325.9, "PBE0-D3(BJ)": 321.7, "r²SCAN-D4": 313.6, "ωB97M(2)": 333.1, "CCSD(T)": 330.5}, {"member": "SnMe3(SMe)", "ωB97M-V": 298.4, "PBE0-D3(BJ)": 293.6, "r²SCAN-D4": 284.5, "ωB97M(2)": 303.3, "CCSD(T)": 300.9}], "agreement": {"margin": 4.0, "all methods": {"on_each_member's_sign": {"agree": 3, "disagree": 0}, "on_each_pair's_order": {"agree": 3, "disagree": 0}}, "PBE0-D3(BJ) against ωB97M-V": {"on_each_member's_sign": {"agree": 3, "disagree": 0}, "on_each_pair's_order": {"agree": 3, "disagree": 0}, "mean_difference": -9.17, "mean_absolute_difference_as_percent_of_the_mean_size": 2.7, "mean_absolute_difference_in_changes_between_members_as_percent_of_their_mean_size": 17.4}, "r²SCAN-D4 against ωB97M-V": {"on_each_member's_sign": {"agree": 3, "disagree": 0}, "on_each_pair's_order": {"agree": 3, "disagree": 0}, "mean_difference": -17.6, "mean_absolute_difference_as_percent_of_the_mean_size": 5.2, "mean_absolute_difference_in_changes_between_members_as_percent_of_their_mean_size": 17.2}, "ωB97M(2) against ωB97M-V": {"on_each_member's_sign": {"agree": 3, "disagree": 0}, "on_each_pair's_order": {"agree": 3, "disagree": 0}, "mean_difference": 3.33, "mean_absolute_difference_as_percent_of_the_mean_size": 1.4, "mean_absolute_difference_in_changes_between_members_as_percent_of_their_mean_size": 11.3}, "CCSD(T) against ωB97M-V": {"on_each_member's_sign": {"agree": 3, "disagree": 0}, "on_each_pair's_order": {"agree": 3, "disagree": 0}, "mean_difference": -0.333, "mean_absolute_difference_as_percent_of_the_mean_size": 1.5, "mean_absolute_difference_in_changes_between_members_as_percent_of_their_mean_size": 15.4}}}, {"quantity": "the length of the bond that breaks, in Å", "methods_and_checks": ["Relaxed in PBE0-D3(BJ), in the DFT code. On 33 measured gas-phase bond lengths, PBE0-D3(BJ) is off by a mean of 0.009 Å (0.5%), and passes the marks that were set beforehand."], "members": [{"member": "SiMe3(SMe)", "PBE0-D3(BJ)": 2.146}, {"member": "GeMe3(SMe)", "PBE0-D3(BJ)": 2.23}, {"member": "SnMe3(SMe)", "PBE0-D3(BJ)": 2.415}]}]}